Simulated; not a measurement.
{"formula": "BaCaReN3", "space_group": "P6_3/mmc", "property": "effective masses", "method": {"name": "r²SCAN without spin–orbit coupling or phonons, as the bare bands' conductivity masses, averaged over each edge's carriers at 300 K", "program": "The DFT code and BoltzTraP2 26.3.1", "known_error": "In our tests against HSE06 with spin–orbit coupling, r²SCAN's mean masses were 8% off for the electrons of 12 semiconductors and 13% off for the holes of nine, which were mostly too light."}, "notes": ["A carrier's mass is the harmonic mean over directions.", "The distance to the next band is the least at one k-point, among the states within 0.1 eV of the edge.", "The remaining notes are on the crystal's structure and ground state.", "The gap in r²SCAN is typically 20 to 30% too narrow, by our tests."], "values": {"electron_mass_mₑ": 2.2, "electron_masses_by_direction_mₑ": {"in the ab plane": 2.4, "along c": 1.9}, "electron_density_of_states_mass_mₑ": 3.7, "effective_density_of_conduction_states_at_300_K_per_cm3": 1.8e+20, "conduction_bottom_at": "K", "distance_to_the_next_conduction_band_eV": 0.29, "hole_mass_mₑ": 0.9, "hole_masses_by_direction_mₑ": {"in the ab plane": 19, "along c": 0.31}, "hole_density_of_states_mass_mₑ": 7.3, "effective_density_of_valence_states_at_300_K_per_cm3": 5e+20, "valence_top_at": "H", "distance_to_the_next_valence_band_eV": 0.0}, "structure": {"cell": {"a": 6.24, "c": 6.808}, "sites": [["Ba", "2c", "1/3", "2/3", 0.25], ["Ca", "2a", 0, 0, 0], ["Re", "2d", "1/3", "2/3", 0.75], ["N", "6h", 0.832, 0.664, 0.25]], "relaxed_in": "r²SCAN", "starting_structure": "a calculated one from the Alexandria database"}, "ground_state": {"method": "r²SCAN", "program": "dft", "energy_above_hull_meV_per_atom": 0, "magnetic_order": "none"}, "notes_on_the_results": {"notes": ["Two bands meet at the valence top, to within 5 meV."]}, "run_times": {"this_property": ["r²SCAN single point with band energies (12 atoms, 4×4×4 k-mesh, bands at 32 k-points): 18 s on 4 vCPUs (Intel Xeon).", "r²SCAN single point with band energies, 5 runs (12 atoms, 4×4×4 k-mesh): from 5 s (bands at 246 k-points) to 8 s (bands at 320 k-points) on 16 vCPUs (AMD EPYC), summing to 34 s.", "BoltzTraP2, band interpolation and Boltzmann transport (12 atoms, 8 bands, 656 irreducible k-points): 21 s on 4 vCPUs (Intel Xeon).", "Together these used 12 vCPU-minutes."]}}